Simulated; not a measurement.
{"formula": "MnFe2O4", "space_group": "Fd-3m", "property": "the electronic and static permittivities, Born charges and optical vibrations at Γ", "method": {"name": "the dielectric response, starting from the crystal as relaxed in HSEsol", "program": "our DFT code", "run_in": "HSEsol", "as_run": ["Our DFT code calculated the response to a field and the vibrations at Γ by perturbation theory in HSEsol, for the relaxed crystal, in its magnetic order. The force constants come from a coarser k-mesh than usual, on which soft polar vibrations come out too soft."], "by_quantity": ["birefringence: HSEsol, of the electrons alone, at long wavelengths; in size", "refractive index: HSEsol, of the electrons alone, at long wavelengths"], "in_general": "Perturbation theory gives the electronic permittivity and, except in most magnets, the Born charges. Where it can't take the ground state's functional, another stands in. Harmonic vibrations give the ions' part. Against measurements, r²SCAN's electronic permittivity was typically 5% off (HSE06's 2%), at worst 31% high or 66% low, and the top frequency 3%. Across 120 crystals, r²SCAN's static permittivity was typically 4% off below 20, and 21% above. Our DFT code gives the electrons' response and force constants. A repeat uses VASP. Our own scripts take slopes where runs give only forces or Berry phases, impose symmetry and sum rules, find the modes, and apply Gonze and Lee's formulas.", "caveats": ["It is calculated as a normal spinel, with all the Mn on the tetrahedral sites. Real samples are partly inverted."]}, "caution": "Some of these results are doubtful; see the notes after them.", "values": {"electronic_permittivity": 5.52, "static_permittivity": 17.6, "refractive_index": 2.349, "birefringence": 0, "lowest_optical_vibration_at_Γ_in_cm⁻¹": 124, "highest_vibration_at_Γ_without_the_longitudinal_shift_in_cm⁻¹": 660, "highest_vibration_at_Γ_with_the_longitudinal_shift_in_cm⁻¹": 660}, "structure": {"origin_choice": 2, "cell": {"a": 8.431}, "sites": [["Mn", "8a", 0.125, 0.125, 0.125], ["Fe", "16d", 0.5, 0.5, 0.5], ["O", "32e", 0.2612, 0.2612, 0.2612]], "relaxed_in": "HSEsol", "starting_structure": "a measured one from the Crystallography Open Database"}, "notes_on_the_results": {"notes": ["Our DFT code calculated the response to a field and the vibrations at Γ by perturbation theory in HSEsol, for the relaxed crystal, in its magnetic order. The force constants come from a coarser k-mesh than usual, on which soft polar vibrations come out too soft.", "Electronic permittivity ε∞, with the ions held: 5.52. Well below the gap and above the vibrations, the mean gives a refractive index of 2.349.", "Born charges in e, as means over directions: Mn +2.19, Fe +3.57 (principal values +2.88, +2.88 and +4.95), O −2.33.", "Static permittivity, with the ions free and the cell held: 17.6. Of the 12.1 that the ions add to the mean, 10.1 comes from the vibration at 301 cm⁻¹ (kinetic energy 55% O, 32% Fe and 13% Mn) and 1.09 from that at 365 cm⁻¹ (64% Fe, 23% O and 13% Mn). The lowest vibration that adds 0.1 or more is at 181 cm⁻¹ (47% Mn and 45% Fe), and adds 0.20. The polar vibrations' mean frequency, weighted by what each adds and taken over inverse squares, is 307 cm⁻¹.", "Optical vibrations at Γ, without the longitudinal shift, in cm⁻¹: 124 (×3), 181* (×3), 196 (×3), 210 (×2), 301* (×3), 320 (×3), 350 (×3), 352 (×2), 365* (×3), 424, 476 (×2), 476 (×3), 540* (×3), 583 (×3), 637, 660. Those marked * are infrared-active. The lowest one's kinetic energy is 93% Fe, and the highest one's 100% O. With the field that a long polar wave brings, the polar vibrations reach 630 cm⁻¹ at most, so the highest frequency is still the 660 of one that isn't polar."]}, "run_times": {"this_calculation": ["Our DFT code, HSEsol DFPT Γ-point phonons with their ground state (14 atoms, 3×3×3 k-mesh, spin-polarised): 8.5 min on 16 vCPUs (Intel Xeon).", "Our DFT code, HSEsol single point (14 atoms, 4×4×4 k-mesh, spin-polarised): 57 s on 16 vCPUs (Intel Xeon).", "Our DFT code, HSEsol DFPT permittivity and Born charges with their ground state (14 atoms, 4×4×4 k-mesh, 6×6×6 k-mesh for the field's response in a reduced basis, 2×2×2 k-mesh for the exact exchange in that response, spin-polarised): 19 min on 32 vCPUs (Intel Xeon).", "Together these used 12 vCPU-hours."]}}